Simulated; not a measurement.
{"formula": "AgRhF6", "space_group": "P-1", "property": "surface energy and band edges", "of": {"face": "(1 1 1)", "termination": "0.5 F (out of AgRhF2), with half a plane of F at 1.61 Å, half a plane of AgRhF2 at 1.83 Å, half a plane of F at 2.10 Å, 2 F at 3.42 Å, AgRhF1.5 (out of AgRhF2) at 3.66 Å and 2 F at 3.91 Å beneath it as cut"}, "method": {"name": "r²SCAN on a slab", "program": "dft", "known_error": "Magnets with a gap are untested, and on ten faces of other crystals ionisation energies were on average 0.8 eV too low in r²SCAN and 0.4 eV off in HSE06, and up to 1.7 and 1.1 too low."}, "notes": ["The slab was started in the crystal's magnetic order, and no other was tried at the face.", "The band edges given are the crystal's own.", "The surface stress is rough: in our test on one face of a metal, it went from 0.8 to 1.9 N/m with the mesh and the thickness.", "The moments are sizes, for each element's outermost atoms, however deep those lie. Each is within a sphere whose radius is about 0.4 of its atom's shortest bond, so a change in that bond at the face changes the value by that alone.", "The cut isn't flat, but goes round some atoms.", "The cut breaks 10.1 Ag–F (2.15 to 2.40 Å) bonds per nm², for the two new faces together.", "The slab's atoms weren't shaken in DFT, so any distortion that orders the orbitals at the face may have been missed. In our tests with a U on six faces whose ions have a choice of orbitals, shaking lowered two surface energies, by 12 and 23%.", "The slab is bare and stoichiometric. A learned potential (PET-OMat) chose its cut and starting positions, from which r²SCAN relaxed it, with its middle held. A reconstruction may have been missed.", "The remaining notes are on the crystal's structure and ground state.", "r²SCAN can choose the wrong magnetic order, or give one to a crystal that really has none."], "caution": "Some of these results are doubtful; see the notes after them.", "values": {"surface_energy_J_per_m2": 0.32, "ionisation_energy_eV": 7.98, "electron_affinity_eV": 7.87, "work_function_eV": 7.92, "gap_at_face_eV": 0.0, "tensile_surface_stress_averaged_over_directions_N_per_m": 0.3, "outer_atoms_move_out_from_slab_middle_A": {"F": 0.0}, "moment_within_spheres_of_topmost_atoms_μB": {"Ag": 0.22, "Rh": 0.82}, "their_moment_within_spheres_in_the_crystal_μB": {"Ag": 0.47, "Rh": 0.69}}, "structure": {"cell": {"a": 4.984, "b": 5.033, "c": 5.552, "alpha": 113.66, "beta": 91.42, "gamma": 118.77}, "sites": [["Ag", "1a", 0, 0, 0], ["Rh", "1f", 0.5, 0, 0.5], ["F", "2i", 0.1223, 0.5743, 0.2773], ["F", "2i", 0.2676, 0.1524, 0.7212], ["F", "2i", 0.4355, 0.173, 0.2643]], "relaxed_in": "r²SCAN", "starting_structure": "a calculated one from the Materials Cloud three-dimensional crystals database, as copied in the data set Massive Atomic Diversity", "slab": {"atoms": 160, "thickness_A": 18.1, "surface_cell": {"a": 7.55, "b": 15.77, "gamma": 92.1}}}, "ground_state": {"method": "r²SCAN", "program": "dft", "energy_above_hull_meV_per_atom": 0, "magnetic_order": "ferromagnetic"}, "notes_on_the_results": {"notes": ["The slab has next to no gap. That may be because its faces have states of their own, but also because its d or f electrons have filled other orbitals than in the crystal, so all its values are doubtful.", "A calculation of the band edges in HSE06 failed.", "The remaining notes are on the crystal's structure and ground state.", "The crystal's relaxation began in space group R-3 with 8 atoms in the primitive cell, and didn't keep that symmetry.", "Without a U, the gap in r²SCAN of a compound with moments on an open d shell can be several times too narrow.", "The ground state leaves out spin–orbit coupling, which is strong on Rh, and can change or remove the moments, and with them the order and any gap."]}, "run_times": {"this_property": ["The learned potential PET-OMat, first guess at the structure, which DFT may not use (16 atoms): 8 s on 4 vCPUs (Intel Xeon).", "The learned potential PET-OMat, screening and relaxations of candidate slabs, 5 runs: from 7 s (at most 96 atoms) to 5.8 min (at most 96 atoms, 13 faces) on 16 vCPUs (Intel Xeon), summing to 13 min.", "r²SCAN relaxation in a fixed cell, 8 runs (spin-polarised, cell with vacuum): from 51 s (32 atoms, 20 k-points, 6 steps) to 21 min (160 atoms, 15 k-points, 7 steps) on 16 vCPUs (AMD EPYC), summing to 45 min.", "r²SCAN single point, 12 runs (spin-polarised): from 26 s (32 atoms, 12 k-points, cell with vacuum) to 5.5 min (80 atoms, 56 k-points, cell with vacuum) on 16 vCPUs (AMD EPYC), summing to 26 min.", "r²SCAN single point (160 atoms, 32 k-points, spin-polarised, cell with vacuum): 17 min on 32 vCPUs (Intel Xeon).", "HSE06 single point with band energies (8 atoms, 80 k-points, bands at 7 k-points, spin-polarised): 36 s on 16 vCPUs (AMD EPYC).", "r²SCAN single point with band energies, 2 runs (8 atoms, bands at 1 k-point, spin-polarised): 13 s (80 k-points) and 22 s (180 k-points) on 4 vCPUs (AMD EPYC).", "r²SCAN single point with band energies (160 atoms, 32 k-points, bands at 17 k-points, spin-polarised, cell with vacuum): 11 min on 32 vCPUs (AMD EPYC).", "r²SCAN single point with band energies (48 atoms, 36 k-points, bands at 38 k-points, spin-polarised, cell with vacuum): 2.3 min on 16 vCPUs (AMD EPYC).", "HSE06 single point, 2 runs (spin-polarised, cell with vacuum): 37 min (32 atoms, 12 k-points) and 99 min (48 atoms, 9 k-points) on 16 vCPUs.", "HSE06 single point, with its SCF unconverged (112 atoms, 6 k-points, spin-polarised, cell with vacuum): 64 min on 32 vCPUs (Intel Xeon).", "HSE06 single point, out of memory (112 atoms, 6 k-points, spin-polarised, cell with vacuum): 84 s on 16 vCPUs (AMD EPYC).", "Together these used 109 vCPU-hours.", "These runs were for 3 cuts of its faces together."]}}